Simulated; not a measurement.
{"formula": "La2GeI2", "space_group": "R-3m", "property": "point defect", "of": {"defect": "interstitial H"}, "method": {"name": "r²SCAN+rVV10 supercell at one k-point, searched from several starting structures in PBEsol, corrected for its size, and set against HSE06's band edges", "program": "VASP 6.6.1, with our DFT code for the band edges and the permittivity, and pydefect 0.10.1 for the correction", "known_error": "Hydrogen's levels were 0.07 eV from measured ones on average in eight semiconductors; formation energies were 0.5 eV off for Schottky and Frenkel pairs, nearly all in halides, and a like calculation of neutral oxygen vacancies was 0.8 eV off."}, "notes": ["Charges from +1 to −1 were calculated, in a supercell of 50 atoms whose images lie 11.8 Å apart. There, at one mean-value k-point, away from Γ, VASP relaxed twelve defect structures with PBEsol, and then, with r²SCAN+rVV10, the best at each charge that the defect held. A relaxation stops, often at its first step in the second functional, once it is predicted to gain under 4 meV more in the first or 8 meV in the second, and that gain is counted. One that runs out of steps may have up to 50 meV left. The size correction (after Kumagai and Oba) uses a static permittivity of 7 to 35 by axis.", "H₂ is taken as no richer than at 1000 K and 1 bar, and all else is at 0 K. Steam and hydrogen's other gaseous compounds are counted only as solids at 0 K, so in a crystal that hydrogen reduces easily the true formation energy is higher."], "caution": "Some of these results are doubtful; see the notes after them.", "structure": {"cell": {"a": 4.47, "c": 32.493}, "sites": [["La", "6c", 0, 0, 0.3851], ["Ge", "3a", 0, 0, 0], ["I", "6c", 0, 0, 0.2183]], "relaxed_in": "r²SCAN+rVV10", "starting_structure": "a measured one from the Crystallography Open Database"}, "values": {"host_band_gap_eV": 0.7, "stable_charges": [1, -1], "further_charges_may_be_stable": true, "transition_levels": [{"charges": "+1/-1", "above_valence_band_eV": 0.59, "below_conduction_band_eV": 0.11}], "formation_energy_with_fermi_level_at_valence_band_top_eV": {"+1": 0.03, "-1": 1.22}, "formation_energy_with_fermi_level_in_mid_gap_eV": 0.38, "growth_for_these_energies": {"favours_the_defect": "most", "chemical_potentials_from_elements_at_0_K_eV": {"H": -0.71}, "in_equilibrium_with": ["H₂ gas at 1000 K and 1 bar"]}}, "ground_state": {"method": "r²SCAN+rVV10", "program": "our DFT code", "energy_above_hull_meV_per_atom": 0, "magnetic_order": "none"}, "notes_on_the_results": {"notes": ["Aligned by the mean electrostatic potential, HSE06's valence-band top lies 0.10 eV below r²SCAN+rVV10's, and its conduction-band bottom 0.02 eV above r²SCAN+rVV10's, whose gap is 0.58 eV with the supercell's settings. These values leave out spin–orbit coupling, which narrows the ground state's gap by 0.08 eV. Unless it is said below, a deep level stays put while those edges move, so its depth changes by that edge's shift.", "The level (+1/−1) takes more than one electron at once, but there the charge 0 lies 0.09 eV higher by a hydrogen-like estimate, so near that a negative U isn't shown.", "At a charge of +1, it has 1 Ge at 1.68 Å. At a charge of −1, it has 4 La at 2.37 to 2.55 Å and 3 Ge at 2.88 Å.", "Much of the conduction-band bottom lies on La, whose 4f levels r²SCAN+rVV10 misplaces, so the defect's levels are less sure than usual.", "The level (+1/−1) lies so near the conduction-band bottom that the charge −1 may not be stable. Only its likeliest places were calculated, so a lower one may have been missed. Only the nearest neighbours are listed, so longer bonds may be left out.", "The remaining notes are on the crystal's structure and ground state.", "At its size, the gap in r²SCAN+rVV10 is typically 20 to 40% too narrow, by our tests, and can be under half the real one."]}, "run_times": {"this_property": ["Our DFT code, r²SCAN single point, 2 runs (5 atoms): 6 s (50 k-points) and 8 s (338 k-points) on 4 vCPUs (AMD EPYC).", "Our DFT code, r²SCAN single point with band energies, 2 runs (5 atoms, 121 k-points): 9 s (bands at 95 k-points) and 9 s (bands at 34 k-points) on 4 vCPUs (AMD EPYC).", "Our DFT code, HSE06 single point with band energies (5 atoms, 100 k-points, bands at 3 k-points): 80 s on 16 vCPUs (Intel Xeon).", "Our DFT code, r²SCAN single point with band energies (5 atoms, 98 k-points, bands at 4 k-points): 9 s on 4 vCPUs (Intel Xeon).", "Our DFT code, r²SCAN DFPT Γ-point phonons, permittivity and Born charges with their ground state (5 atoms, 338 k-points, further k-points of its own for the field's response): 88 s on 16 vCPUs (Intel Xeon).", "pydefect, finite-size charge corrections, 12 runs: 2 to 3 s each on 4 vCPUs (AMD EPYC), summing to 25 s.", "Its runs, timed or not, include those on the perfect crystal, and any on an element, but not those behind its hull of competing phases."]}}